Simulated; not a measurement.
{"step": "SiH3N(C(CH3)(NCH3))(CH3)* → Me-amd* + SiH3*", "abbreviations": {"Me-amd": "N,N'-dimethylacetamidinate, C4H9N2"}, "face": "CoSi(100)", "about": "Part of a network of reactions for the thermal atomic layer deposition of CoSi on itself. The slab was cut from the crystal at rev-vdW-DF2's lattice (a = 4.419 Å), and is 7.5 Å thick, with its lowest 50% of atoms held and Co and Si outermost. In rev-vdW-DF2 it had the lowest surface energy, by only 1 to 3%, of 29 endings of 6 low-index faces that aren't polar, each in its smallest cell, at chemical potentials midway between those of the film's equilibria with its two neighbouring solids. In rev-vdW-DF2's tests of this slab with Cl, CO and an adatom, a finer k-mesh than the energies' moved an energy of adsorption by up to 0.008 eV (0.5%), a wider cell (where the site was the same) by 0.005 eV (0.3%), and more held layers by 0.01 eV (0.7%), where the percentages are of those energies' mean size. The clean slab has no moment in rev-vdW-DF2, but r²SCAN+rVV10 has a magnetic state that is 20 meV an atom lower, which isn't used.", "method": "Plane-wave PAW DFT in our DFT code. rev-vdW-DF2 made the structures and vibrations, from starts that learned potentials proposed, and r²SCAN+rVV10, optB88-vdW and RPBE are single points on those structures. optB88-vdW is close kin to rev-vdW-DF2, so their agreement shows little, and RPBE has no dispersion, so it binds large fragments too weakly. A star marks what is adsorbed. Each fragment is alone in its cell on a clean face, where a film that grows is crowded and rough. Energies are electronic, with no zero-point energy unless they say so. The slab is Co48Si48, with its lowest 48 atoms held, in a cell of 1.17 nm² by 25 Å, with a dipole correction. Its k-mesh is 2×2 shifted for structures and 3×3 for energies, which are extrapolated from a Gaussian smearing of 0.2 eV. Each energy had a search for lower electronic states. rev-vdW-DF2's also tested for a magnet, and the other methods have spin only where it found one. Wavenumbers are with the slab held still, so by the reduced mass the stretch of a bond to one of its atoms is too low, by up to about half where that atom is much the lighter. Reactants and products are each at their lowest found, and apart, from runs that aren't among those timed here. For a metal complex that any cycle doses, a whole silane, H2, O2, O3 and N2O, that is only among the forms in which it lands from the gas. Free molecules and solids were relaxed in rev-vdW-DF2 too, in cells and meshes of their own, and each method has one cutoff for them and the slab. Atoms count as bonded within 1.22 times the sum of their covalent radii plus 0.1 Å, and hollows of different stacking aren't told apart.", "search": "The learned potential PET-MAD began 54 scans and 120 guesses with the bonds half made, and refined the lowest, which it also tried at 72 other places. Another learned potential climbed from 32 copies of the lowest tops. DFT tried 1 of the lowest paths, and a lower one may exist. Moves between sites and conformers are taken to be faster than the step. One calculator jumped between all these structures, which is the likely cause of any warning on its trajectory's energy. This is a second and harder search, whose top is given in place of the first one's.", "known_errors": ["Against 15 barriers of small molecules on Ru, Rh, Ir and NiAl, derived from measurements (three are those of functionals that match molecular beams, one of them RPBE), the mean absolute error was 0.41 eV (46% of the mean size) in rev-vdW-DF2, 0.50 (55%) in r²SCAN+rVV10, 0.35 (39%) in optB88-vdW and 0.16 (18%) in RPBE. On average rev-vdW-DF2 put the 7 from the gas 0.56 eV (77%) too low, the 5 splittings on the surface 0.29 eV (31%) too low and the 3 recombinations 0.28 eV (22%) too high. In rev-vdW-DF2, 29 differences between them of over 0.2 eV (0.87 on average) were 58% off, and 86% had the right sign. So rev-vdW-DF2 missed our pass mark (0.2 eV and 25%, with differences under 50% off and 85% right in sign). RPBE met it. Trends between faces are barely tested. No measured case had a halogen, a precursor or a large ligand, or was on Mo or a silicide.", "A random 162 steps were searched again on PET-MAD alone, about three times as hard and from another seed. In rev-vdW-DF2 its top was over 0.1 eV lower (about 14% of a typical barrier) in 24, and that much higher in 11. Only 10 of the lower ones were converged saddles that lead to the products, and those were at most 0.5 eV lower.", "As a test of the program alone, VASP made r²SCAN+rVV10 single points on the same structures for 1099 steps of smaller fragments without spin. Its barriers differed from our DFT code's by a mean 0.004 eV (0.6% of their mean size), and by at most 0.03."], "outcome": "The top is a saddle that was converged on DFT's forces, with a negative curvature along its mode. DFT relaxations from its two sides gave the structures before and after it. Those could stop at 0.05 eV/Å, so either may be a shelf and no true minimum.", "top_above_the_reactants_eV": {"rev-vdW-DF2": 0.16, "r²SCAN+rVV10": 0.16, "optB88-vdW": 0.2, "RPBE": 0.19, "range": "0.04 eV, 23% of their mean size (0.04 eV without RPBE)"}, "top_above_the_free_molecule_eV": {"rev-vdW-DF2": -2.57, "r²SCAN+rVV10": -2.91, "optB88-vdW": -2.45, "RPBE": -0.84, "range": "2.07 eV, 94% of their mean size (0.46 eV without RPBE)", "signs": "agree"}, "reaction_energy_eV": {"rev-vdW-DF2": -0.35, "r²SCAN+rVV10": -0.46, "optB88-vdW": -0.29, "RPBE": -0.54, "range": "0.25 eV, 61% of their mean size (0.17 eV without RPBE)", "signs": "agree"}, "rates": {"about": "By transition-state theory, at kT/h over the highest in free energy of the top and the two sides, with no tunnelling, diffusion or count of equivalent paths. Where two fragments meet, a constant is per site, and is to be multiplied by both coverages. The adsorbate's atoms vibrate harmonically on a rigid slab, with imaginary modes and those under 50 cm⁻¹ raised to that, which understates the entropy of what is loosely bound.", "°C": [200, 300, 400], "forward": {"rev-vdW-DF2_zero_point_change_to_the_top_eV": 0.0, "rev-vdW-DF2_prefactor_over_the_top_at_300_°C_per_s": "3.0e+12", "log10_rate_constant_per_s": {"rev-vdW-DF2": [10.8, 11.1, 11.3], "r²SCAN+rVV10": [10.8, 11.1, 11.3], "optB88-vdW": [10.4, 10.7, 11.0], "RPBE": [10.4, 10.8, 11.1], "range": [0.4, 0.4, 0.3], "range_without_RPBE": [0.4, 0.4, 0.3]}}, "backward": {"rev-vdW-DF2_zero_point_change_to_the_top_eV": 0.03, "rev-vdW-DF2_prefactor_over_the_top_at_300_°C_per_s": "7.0e+11", "log10_rate_constant_per_s": {"rev-vdW-DF2": [6.2, 7.2, 7.8], "r²SCAN+rVV10": [5.0, 6.2, 7.0], "optB88-vdW": [6.4, 7.3, 8.0], "RPBE": [3.8, 5.2, 6.1], "range": [2.6, 2.1, 1.9], "range_without_RPBE": [1.4, 1.1, 1.0]}}, "from_the_gas": {"about": "Of an ideal gas that is trapped at every collision, and then either leaves or takes this step, on 15 sites a nm².", "collisions_per_site_and_s_at_10_Pa": [7500.0, 6800.0, 6300.0], "log10_chance_per_collision": {"rev-vdW-DF2": [0.0, 0.0, 0.0], "r²SCAN+rVV10": [0.0, 0.0, 0.0], "optB88-vdW": [0.0, 0.0, 0.0], "RPBE": [-0.2, -1.1, -2.1], "range": [0.2, 1.1, 2.1], "range_without_RPBE": [0.0, 0.0, 0.0]}}}, "in_rev-vdW-DF2": {"apart": {"SiH3N(C(CH3)(NCH3))(CH3)*": "N to 1 Co; N to 1 Si; Si to 1 Co and 1 Si; H to 1 Co", "Me-amd*": "N to 1 Co; N to 1 Si", "SiH3*": "Si to 2 Co and 2 Si; H to 1 Co"}, "along_the_path": {"before": {"eV_against_the_top_on_the_structures_mesh": -0.02, "parting_N11–Si16_Å": 2.09, "bonded": "N to 1 Co; N to 1 Si; Si to 1 Co and 1 Si; H to 1 Co"}, "top": {"eV_against_the_top_on_the_structures_mesh": 0.0, "parting_N11–Si16_Å": 2.29, "bonded": "N to 1 Co; N to 1 Si; Si to 1 Co and 1 Si; H to 1 Co"}, "after": {"eV_against_the_top_on_the_structures_mesh": -0.2, "parting_N11–Si16_Å": 2.96, "bonded": "N to 1 Co; N to 1 Si; Si to 2 Co and 2 Si; H to 1 Co"}}, "at_the_top": {"bonds_to_the_slab_Å": {"N5–Co(s)": [1.95], "N11–Si(s)": [1.92], "Si16–Co(s)": [2.22], "Si16–Si(s)": [2.79], "H19–Co(s)": [1.54]}, "own_bonds_Å": {"C1–N5": 1.47, "N5–C6": 1.3, "C6–C7": 1.5, "C6–N11": 1.4, "N11–C12": 1.48, "N11–Si16": 2.29, "Si16–H17": 1.5, "Si16–H18": 1.5, "Si16–H19": 1.81}, "bader_charge_e": -0.44, "bader_charges_e": {"C1": 0.31, "N5": -1.1, "C6": 0.96, "C7": 0.02, "N11": -1.37, "C12": 0.29, "Si16": 1.89}, "work_function_eV": {"clean": 4.79, "with_it": 3.65}, "d_band_centre_of_the_bonded_atoms_when_clean_eV": -1.05, "largest_move_of_a_slab_atom_Å": 0.16, "wavenumbers_cm-1": "17 66 102 117 146 152 169 193 222 243 265 293 318 370 381 415 450 475 524 570 607 754 793 817 895 921 943 1003 1012 1076 1093 1109 1112 1138 1271 1355 1379 1396 1408 1420 1432 1437 1451 1460 1560 1759 2067 2105 2913 2918 2950 2982 2990 2999 3015 3034 3086", "structure_Å": "C1 0.00 0.00 2.68; H2 -0.33 0.77 1.97; H3 -0.73 -0.04 3.50; H4 0.98 0.30 3.07; N5 0.08 -1.28 1.96; C6 0.37 -2.36 2.65; C7 0.65 -2.37 4.12; H8 1.63 -2.81 4.33; H9 -0.11 -2.97 4.65; H10 0.63 -1.36 4.55; N11 0.36 -3.59 1.97; C12 1.01 -4.72 2.66; H13 2.10 -4.56 2.74; H14 0.58 -4.87 3.66; H15 0.83 -5.63 2.07; Si16 -1.85 -4.14 1.73; H17 -1.55 -5.26 2.68; H18 -2.11 -2.90 2.55; H19 -3.62 -4.48 1.56; Co(s) -0.23 -1.30 0.04; Si(s) 0.80 -3.43 0.10; Si(s) -1.84 -2.77 -0.69; Co(s) -3.27 -4.47 0.06"}}, "doubts": ["Some of these results are doubtful; see the notes after them."], "notes_on_the_results": {"doubts": ["On a rigid slab the saddle has no imaginary mode, so its lowest one is left out of the rates.", "On PET-MAD the molecule broke as it landed in 39 of 112 tries, so it probably also has a faster way to split than this one."]}, "run_times": ["a search for a fragment's poses with the learned potential PET-MAD (115 atoms): 11,203 s on 16 vCPUs (AMD EPYC 9755).", "a search for a step's saddles with the learned potential PET-MAD (115 atoms): 2,933 s on 16 vCPUs (Intel Xeon 6975P-C).", "rev-vdW-DF2 search for a saddle and its ends in our DFT code, with the learned potential PET-MAD choosing the steps (115 atoms): 764 s on 16 vCPUs (Intel Xeon 6975P-C).", "rev-vdW-DF2 relaxation of a slab in our DFT code (96 atoms): 26 s on 16 vCPUs (AMD EPYC).", "rev-vdW-DF2 single point on a slab in our DFT code, with a search for lower electronic states, 3 runs (96 to 115 atoms): 18 to 744 s each on 16 vCPUs (AMD EPYC, Intel Xeon 6975P-C).", "r²SCAN+rVV10 single point on a slab in our DFT code, with a search for lower electronic states, 2 runs (96 to 115 atoms): 173 to 299 s each on 16 vCPUs (AMD EPYC, Intel Xeon 6975P-C).", "optB88-vdW single point on a slab in our DFT code, with a search for lower electronic states, 2 runs (96 to 115 atoms): 42 to 106 s each on 16 vCPUs (AMD EPYC, Intel Xeon 6975P-C).", "RPBE single point on a slab in our DFT code, with a search for lower electronic states, 2 runs (96 to 115 atoms): 36 to 76 s each on 16 vCPUs (AMD EPYC, Intel Xeon 6975P-C).", "searches for saddles and their ends with a learned potential, and not DFT (115 atoms): 11 s on one shared H100.", "rev-vdW-DF2 force constants of an adsorbate by finite differences in our DFT code, 4 runs (115 atoms): 669 to 906 s each on 16 vCPUs (Intel Xeon 6975P-C)."]}